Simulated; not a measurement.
{"formula": "Cu2BeGeTe4", "space_group": "I-4", "property": "dielectric response", "method": {"name": "r²SCAN perturbation theory for the field, and r²SCAN+rVV10 finite displacements for the vibrations, at 0 K", "program": "dft", "known_error": "In our tests against measurements, in r²SCAN, electronic permittivities over 5, in transition metals' compounds, were typically 16% too high (12 crystals), and static ones under 20 in those compounds were 13% off (10, mostly measured at room temperature)."}, "notes": ["Our six compounds of Cu had electronic permittivities 15 to 38% too high.", "The indices and the reflectance, at normal incidence, hold well below the gap and above the vibrations, and the polarisability is by Clausius and Mossotti's relation. A single permittivity is a mean over directions, and the single index and the reflectance follow from the mean electronic permittivity. The principal indices are listed lowest first, and the birefringence is their spread.", "Tensors have x along a and y in the plane of a and b, and a Born tensor is that of the atom at its site's listed position, with a row for each direction of the field. An element's sites are numbered in the structure's order.", "The listed frequencies are harmonic, at Γ and transverse, with each degenerate set given once. Stability away from Γ wasn't calculated.", "The static permittivity is for a cell that keeps its shape, so it leaves out any part from a piezoelectric strain.", "The remaining notes are on the crystal's structure and ground state.", "r²SCAN+rVV10 puts Cu's and Ag's filled d levels too high, so such a compound's gap is typically 0.6 to 1.1 eV too narrow, and can close.", "With spin–orbit coupling a gap in r²SCAN+rVV10 is usually too narrow, so it needn't be nearer the real one than the gap without."], "caution": "Some of these results are doubtful; see the notes after them.", "values": {"static_permittivity": 15.3, "electronic_permittivity": 14.1, "ionic_permittivity": 1.18, "refractive_index": 3.75, "principal_refractive_indices": [3.737, 3.737, 3.781], "birefringence": 0.044, "reflectance_below_the_gap": 0.335, "electronic_polarisability_Å3_per_formula_unit": 39.2, "static_permittivity_tensor": [[15.0, 0, 0], [0, 15.0, 0], [0, 0, 15.9]], "electronic_permittivity_tensor": [[14.0, 0, 0], [0, 14.0, 0], [0, 0, 14.3]], "born_charges_e": [{"site": "Cu1", "mean": 0.64, "tensor": [[0.76, 0.39, 0], [-0.39, 0.76, 0], [0, 0, 0.4]]}, {"site": "Cu2", "mean": 0.68, "tensor": [[0.47, -0.05, 0], [0.05, 0.47, 0], [0, 0, 1.08]]}, {"site": "Be", "mean": 1.36, "tensor": [[1.34, 0.49, 0], [-0.49, 1.34, 0], [0, 0, 1.41]]}, {"site": "Ge", "mean": 2.24, "tensor": [[2.1, 0.24, 0], [-0.24, 2.1, 0], [0, 0, 2.52]]}, {"site": "Te", "mean": -1.23, "tensor": [[-1.34, -0.24, 0.35], [0.29, -0.99, 0.33], [0.21, 0.63, -1.35]]}], "infrared_active_frequencies_cm-1": [61, 87, 88, 91, 160, 169, 179, 180, 216, 224, 424, 446], "permittivity_that_each_adds": [0.0, 0.05, 0.09, 0.06, 0.03, 0.04, 0.09, 0.08, 0.25, 0.18, 0.1, 0.21], "other_optical_frequencies_cm-1": [138, 139, 153], "highest_polar_longitudinal_frequency_cm-1": 451}, "structure": {"cell": {"a": 5.9, "c": 11.6}, "sites": [["Cu", "2a", 0, 0, 0], ["Cu", "2c", 0, 0.5, 0.25], ["Be", "2b", 0, 0, 0.5], ["Ge", "2d", 0, 0.5, 0.75], ["Te", "8g", 0.237, 0.2483, 0.3821]], "relaxed_in": "r²SCAN+rVV10", "starting_structure": "a calculated one, made by putting other elements into a structure from the Materials Project or the Crystallography Open Database and relaxing it with the learned potential PET-OMat"}, "ground_state": {"method": "r²SCAN+rVV10", "program": "dft", "energy_above_hull_meV_per_atom": 10, "magnetic_order": "none"}, "notes_on_the_results": {"notes": ["The least direct gap is only 0.49 eV in r²SCAN, whose gaps are usually too narrow, so the electronic permittivity and the figures that follow from it may be too large. In our tests r²SCAN's ε∞ was 7% above measurement in GaAs, but 29% in Cu₂O, whose band edge has d states.", "Of the 1.18 that the ions add to the mean permittivity, 0.25 comes from the vibration at 216 cm⁻¹ (kinetic energy 70% Ge and 29% Te), 0.21 from that at 446 cm⁻¹ (96% Be) and 0.18 from that at 224 cm⁻¹ (70% Ge and 30% Te). The polar vibrations' mean frequency, weighted by what each adds and taken over inverse squares, is 176 cm⁻¹. That leaves out those under 88 cm⁻¹, which together add only 0.05.", "The lowest optical vibration's kinetic energy is 60% Te and 34% Cu, and the highest one's 96% Be.", "Spin–orbit coupling closes the gap in r²SCAN+rVV10, so these values, which leave it out, may be far off.", "With so narrow a gap the electronic permittivity can be far off."]}, "run_times": {"this_property": ["r²SCAN+rVV10 finite-difference Γ-point phonons with their ground state (8 atoms, 200 k-points): 6.3 min on 16 vCPUs (AMD EPYC).", "r²SCAN DFPT permittivity and Born charges with their ground state (8 atoms, 200 k-points, 2,880-point non-uniform k-mesh for the field's response in a reduced basis): 19 min on 16 vCPUs (AMD EPYC).", "Together these used 6.7 vCPU-hours."]}}